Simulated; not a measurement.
{"formula": "BaS", "space_group": "Fm-3m", "property": "the electronic and static permittivities, Born charges and optical vibrations at Γ", "method": {"name": "the dielectric response, starting from the crystal as relaxed in BLYP", "program": "our DFT code", "run_in": "BLYP", "as_run": ["Our DFT code calculated the response to a field and the vibrations at Γ by perturbation theory in BLYP, for the relaxed crystal."], "by_quantity": ["birefringence: BLYP, of the electrons alone, at long wavelengths; in size", "refractive index: BLYP, of the electrons alone, at long wavelengths"], "in_general": "Perturbation theory gives the electronic permittivity and, except in most magnets, the Born charges. Where it can't take the ground state's functional, another stands in. Harmonic vibrations give the ions' part. Against measurements, r²SCAN's electronic permittivity was typically 5% off (HSE06's 2%), at worst 31% high or 66% low, and the top frequency 3%. Across 120 crystals, r²SCAN's static permittivity was typically 4% off below 20, and 21% above. Our DFT code gives the electrons' response and force constants. A repeat uses VASP. Our own scripts take slopes where runs give only forces or Berry phases, impose symmetry and sum rules, find the modes, and apply Gonze and Lee's formulas."}, "notes": ["Our DFT code calculated the response to a field and the vibrations at Γ by perturbation theory in BLYP, for the relaxed crystal."], "structure": {"cell": {"a": 6.536}, "sites": [["Ba", "4a", 0, 0, 0], ["S", "4b", 0.5, 0.5, 0.5]], "relaxed_in": "BLYP", "starting_structure": "a measured one from the Crystallography Open Database"}, "values": {"electronic_permittivity": 4.52, "static_permittivity": 15.7, "refractive_index": 2.126, "birefringence": 0, "lowest_optical_vibration_at_Γ_in_cm⁻¹": 127, "highest_vibration_at_Γ_without_the_longitudinal_shift_in_cm⁻¹": 127, "highest_vibration_at_Γ_with_the_longitudinal_shift_in_cm⁻¹": 237}, "notes_on_the_results": {"notes": ["Electronic permittivity ε∞, with the ions held: 4.52. Well below the gap and above the vibrations, the mean gives a refractive index of 2.126.", "Born charges in e, as means over directions: Ba +2.58, S −2.58.", "Static permittivity, with the ions free and the cell held: 15.7. The ions' part comes from the vibration at 127 cm⁻¹, whose kinetic energy is 81% S and 19% Ba.", "Optical vibrations at Γ, without the longitudinal shift, in cm⁻¹: 127* (×3). Those marked * are infrared-active. With the field that a long polar wave brings, the highest frequency in any direction is 237 cm⁻¹."]}, "run_times": {"this_calculation": ["Our DFT code, BLYP DFPT Γ-point phonons, permittivity and Born charges with their ground state (2 atoms, 6×6×6 k-mesh, 6×6×6 k-mesh for the field's response in a reduced basis): 10 s on 4 vCPUs (Intel Xeon)."]}}